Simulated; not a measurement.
{"series": "Responses to fields and strains: Hf0.5Zr0.5O2 with n Mg on cation sites and n anion vacancies, in a cell of 32 formula units, stress-free", "what_changes": "the number n", "about": "These values are gathered from the members' own records, and the series may have further members that aren't given here. A pair of members is compared in the methods that have both. The methods disagree on it if two put it in opposite orders, each by more than any stated margin, and it's otherwise too close to tell if one is within that margin. Signs are counted likewise. A percentage is null where the mean size is within the margin. Agreement between methods doesn't show that they're right.", "quantities": [{"quantity": "the polar phase's mean static permittivity", "methods_and_checks": ["DFT, for one domain at 0 K, from structures that the learned potential PET-MAD proposed. Each functional has its own relaxations. Against measurements, the static permittivity of stress-free cells in r²SCAN+rVV10 had errors of −31 to +145% (8 values) in HfO2 and its alloys and −11 to +27% (6 values) in ZrO2 and its alloys."], "members": [{"member": "n = 0 (Hf16Zr16O64)", "r²SCAN+rVV10": 22.9, "r²SCAN": 23.6, "PBEsol": 24.2, "LDA": 22.7, "HSE06": 22.7}, {"member": "n = 1 (Zr16Hf15MgO63)", "r²SCAN+rVV10": 22.9, "r²SCAN": 23.6, "PBEsol": 24.2, "LDA": 22.8, "HSE06": 22.7}, {"member": "n = 2 (Hf15Zr15Mg2O62)", "r²SCAN+rVV10": 23.1, "r²SCAN": 23.5, "PBEsol": 24.3, "LDA": 23.4, "HSE06": 22.6}, {"member": "n = 3 (Zr15Hf14Mg3O61)", "note": "Its own record lists a doubt. In LDA the polar cell would deform if it were wholly free, so its permittivity is only that of a held cell.", "r²SCAN+rVV10": 24.9, "r²SCAN": 25.1, "PBEsol": 26.5, "HSE06": 24.6}]}, {"quantity": "the polar phase's e33, in C/m²", "methods_and_checks": ["DFT, for one domain at 0 K, from structures that the learned potential PET-MAD proposed. Each functional has its own relaxations. Signs are for an axis along the polarisation, as counted from the fluorite structure. This quantity wasn't checked against measurements in HfO2 or ZrO2."], "members": [{"member": "n = 0 (Hf16Zr16O64)", "r²SCAN+rVV10": -1.52, "r²SCAN": -1.37, "PBEsol": -1.44, "LDA": -1.61, "HSE06": -1.35}, {"member": "n = 1 (Zr16Hf15MgO63)", "r²SCAN+rVV10": -1.34, "r²SCAN": -1.21, "PBEsol": -1.27, "LDA": -1.44, "HSE06": -1.19}, {"member": "n = 2 (Hf15Zr15Mg2O62)", "r²SCAN": -0.7, "PBEsol": -0.77, "LDA": -0.85, "HSE06": -0.7}, {"member": "n = 3 (Zr15Hf14Mg3O61)", "note": "Its own record lists a doubt. In LDA the polar cell would deform if it were wholly free.", "r²SCAN": -0.73, "PBEsol": -0.84, "HSE06": -0.56}]}, {"quantity": "the polar phase's d33 with its plane clamped, in pm/V", "methods_and_checks": ["DFT, for one domain at 0 K, from structures that the learned potential PET-MAD proposed. Each functional has its own relaxations. Signs are for an axis along the polarisation, as counted from the fluorite structure. This quantity wasn't checked against measurements in HfO2 or ZrO2."], "members": [{"member": "n = 0 (Hf16Zr16O64)", "r²SCAN+rVV10": -3.88, "r²SCAN": -3.48, "PBEsol": -3.82, "LDA": -4.16, "HSE06": -3.32}, {"member": "n = 1 (Zr16Hf15MgO63)", "r²SCAN+rVV10": -3.45, "r²SCAN": -3.11, "PBEsol": -3.4, "LDA": -3.73, "HSE06": -3.0}, {"member": "n = 2 (Hf15Zr15Mg2O62)", "r²SCAN": -1.78, "LDA": -2.13, "HSE06": -1.74}, {"member": "n = 3 (Zr15Hf14Mg3O61)", "note": "Its own record lists a doubt. In LDA the polar cell would deform if it were wholly free.", "r²SCAN": -1.76, "PBEsol": -2.04, "HSE06": -1.16}]}, {"quantity": "the tetragonal phase's mean static permittivity", "methods_and_checks": ["DFT, for one domain at 0 K, from structures that the learned potential PET-MAD proposed. Each functional has its own relaxations. Against measurements, the static permittivity of stress-free cells in r²SCAN+rVV10 had errors of −31 to +145% (8 values) in HfO2 and its alloys and −11 to +27% (6 values) in ZrO2 and its alloys."], "members": [{"member": "n = 0 (Hf16Zr16O64)", "r²SCAN+rVV10": 60.2, "r²SCAN": 77.3, "PBEsol": 63.4, "LDA": 46.2, "HSE06": 62.9}, {"member": "n = 1 (Zr16Hf15MgO63)", "note": "Its own record lists a doubt. In r²SCAN+rVV10 the tetragonal cell would deform if it were wholly free, so its permittivity is only that of a held cell. The other methods weren't tested for that.", "PBEsol": 68.9, "LDA": 45.2, "HSE06": 66.4}, {"member": "n = 2 (Hf15Zr15Mg2O62)", "note": "In r²SCAN+rVV10, r²SCAN, PBEsol and HSE06 the tetragonal cell has distorted with the cell's own period, and only 49 to 71% of the Hf and Zr that could have eight bonds keep them. That can halve its permittivity.", "r²SCAN+rVV10": 39.3, "r²SCAN": 30.8, "PBEsol": 43.7, "LDA": 37.9, "HSE06": 30.0}, {"member": "n = 3 (Zr15Hf14Mg3O61)", "note": "In r²SCAN the tetragonal cell has distorted with the cell's own period, and only 77% of the Hf and Zr that could have eight bonds keep them. That can halve its permittivity. The other methods are in a less distorted form.", "r²SCAN+rVV10": 32.0, "r²SCAN": 35.8, "PBEsol": 34.6, "LDA": 31.7, "HSE06": 36.0}]}, {"quantity": "the monoclinic phase's mean static permittivity", "methods_and_checks": ["DFT, for one domain at 0 K, from structures that the learned potential PET-MAD proposed. Each functional has its own relaxations. Against measurements, the static permittivity of stress-free cells in r²SCAN+rVV10 had errors of −31 to +145% (8 values) in HfO2 and its alloys and −11 to +27% (6 values) in ZrO2 and its alloys."], "members": [{"member": "n = 0 (Hf16Zr16O64)", "r²SCAN+rVV10": 18.5, "r²SCAN": 18.8, "PBEsol": 19.4, "LDA": 18.5, "HSE06": 18.1}, {"member": "n = 1 (Zr16Hf15MgO63)", "r²SCAN+rVV10": 18.2, "r²SCAN": 18.6, "PBEsol": 19.1, "LDA": 18.1, "HSE06": 17.9}, {"member": "n = 2 (Hf15Zr15Mg2O62)", "r²SCAN+rVV10": 17.6, "r²SCAN": 18.0, "PBEsol": 18.5, "LDA": 17.6, "HSE06": 17.4}, {"member": "n = 3 (Zr15Hf14Mg3O61)", "r²SCAN+rVV10": 17.4, "r²SCAN": 17.7, "PBEsol": 18.2, "LDA": 17.3, "HSE06": 17.2}], "agreement": {"margin": 0.2, "all methods": {"on_each_member's_sign": {"agree": 4, "disagree": 0}, "on_each_pair's_order": {"agree": 4, "disagree": 0, "too_close_to_tell": 2}}, "r²SCAN against r²SCAN+rVV10": {"on_each_member's_sign": {"agree": 4, "disagree": 0}, "on_each_pair's_order": {"agree": 4, "disagree": 0, "too_close_to_tell": 2}, "mean_difference": 0.35, "mean_absolute_difference_as_percent_of_the_mean_size": 2.0, "mean_absolute_difference_in_changes_between_members_as_percent_of_their_mean_size": 10.3}, "PBEsol against r²SCAN+rVV10": {"on_each_member's_sign": {"agree": 4, "disagree": 0}, "on_each_pair's_order": {"agree": 5, "disagree": 0, "too_close_to_tell": 1}, "mean_difference": 0.875, "mean_absolute_difference_as_percent_of_the_mean_size": 4.9, "mean_absolute_difference_in_changes_between_members_as_percent_of_their_mean_size": 7.7}, "LDA against r²SCAN+rVV10": {"on_each_member's_sign": {"agree": 4, "disagree": 0}, "on_each_pair's_order": {"agree": 5, "disagree": 0, "too_close_to_tell": 1}, "mean_difference": -0.05, "mean_absolute_difference_as_percent_of_the_mean_size": 0.3, "mean_absolute_difference_in_changes_between_members_as_percent_of_their_mean_size": 10.3}, "HSE06 against r²SCAN+rVV10": {"on_each_member's_sign": {"agree": 4, "disagree": 0}, "on_each_pair's_order": {"agree": 4, "disagree": 0, "too_close_to_tell": 2}, "mean_difference": -0.275, "mean_absolute_difference_as_percent_of_the_mean_size": 1.5, "mean_absolute_difference_in_changes_between_members_as_percent_of_their_mean_size": 17.9}}}]}